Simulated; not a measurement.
{"formula": "LaB2C", "space_group": "Pbam", "property": "optical response and colour of a metal", "method": {"name": "r²SCAN", "program": "dft", "known_error": "In our tests on 21 metals, its reflectance near 633 nm missed the measured one by 4 percentage points in the median, but by 19 to 28 in copper, TiN and AuAl₂, and in an earlier test by 38 in VN."}, "notes": ["The spectrum is that of independent particles, without local fields or spin–orbit coupling. The free electrons' damping isn't calculated, but taken as 0.1 eV. The transitions between bands are smeared by 0.1 eV, and their lifetimes, which would smooth peaks and dips, are left out.", "A reflectance is a flat surface's at normal incidence, and the colour is that of its mirror reflection in daylight. They and ε are means over polarisations. The film is free-standing and has that mean ε, and the sunlight is AM1.5G. The sphere is far smaller than the wavelength, and a value for a range is a mean over photon energy.", "r²SCAN misplaces the f levels of La, so the transitions from or to them are unreliable.", "The lowest plasmon is taken as the first energy at which ε₁ rises through zero with an ε₂ under 2, or under 5 if that zero is sharp. The strongest peak of energy loss can lie far higher. Over 8 eV ε₁ often grazes zero, so the plasmon can be many eV wide, and another zero could have counted. Its energy hasn't been tested against measurement."], "structure": {"cell": {"a": 6.816, "b": 6.901, "c": 4.194}, "sites": [["La", "4g", 0.1773, 0.1979, 0], ["B", "4h", 0.0978, 0.9045, 0.5], ["B", "4h", 0.1497, 0.4707, 0.5], ["C", "4h", 0.045, 0.6777, 0.5]], "relaxed_in": "r²SCAN", "starting_structure": "a guess, made by putting other elements into another crystal's structure, and relaxing or resizing it with learned potentials"}, "values": {"unscreened_plasma_energy_of_free_electrons_eV": 2.8, "least_unscreened_plasma_energy_over_polarisations_eV": 2.56, "polarisation_of_plasmon_and_onset": "along b", "lowest_plasmon_eV": 15.72, "interband_onset_eV": null, "reflectance_percent": {"450 nm": 35, "550 nm": 40, "633 nm": 41, "650 nm": 41}, "permittivity_at_633_nm": {"ε1": 3.1, "ε2": 11}, "interband_ε2": {"0.5 eV": 34, "0.75 eV": 28, "1 eV": 22, "1.25 eV": 19, "1.5 eV": 15, "2 eV": 11, "3 eV": 8.2, "5 eV": 7.1}, "colour_CIELAB": {"L*": 69, "a*": -1, "b*": 5, "C*": 6}, "sunlight_absorbed_by_an_opaque_piece_percent": 54, "daylight_through_a_10_nm_film_percent": 39, "width_of_hyperbolic_range_eV": 0.0, "absorption_of_a_small_sphere_in_water_um2_per_um3": {"400 to 700 nm": 19, "700 to 1350 nm": 7.9}, "mean_interband_ε2_from_800_to_2500_nm": 23}, "ground_state": {"method": "r²SCAN", "program": "dft", "energy_above_hull_meV_per_atom": 77, "magnetic_order": "none"}, "notes_on_the_results": {"notes": ["The free electrons' plasma energy is 2.80 eV (2.6 along a, 3.0 along b and 2.8 along c). The plasmon is given for light polarised along b, where the crystal conducts best. That polarisation's ε₁ first rises through zero at 1.76 eV, but with an ε₂ of 13 that is too damped to count as a plasmon. The lowest zero that is sharp, or has little loss, is the plasmon at 15.72 eV.", "Up to 8 eV, the mean ε₂ of the transitions between bands has a local peak of 7.4 at 5.6 eV. For light polarised along b, the ε₂ of the transitions between bands is already over 1 at 0.3 eV, the lowest energy that is looked at, so no onset is given. A clear window, in which it stays under 1 just above the plasmon, is looked for only where the plasmon lies under 5 eV.", "At 633 nm, by axis, ε is 8.1 + 10i along a, 1.6 + 12i along b and −0.48 + 10i along c. Depending on the polarisation, it reflects 36% along a, 42% along b and 43% along c, a contrast of 7 points.", "The absorption of a small sphere of it in water has no strong, clear peak between 0.5 and 5 eV. The sphere's plasmon needs ε₁ near −3.5 and a small ε₂.", "From 0.51 eV to 2.36 eV, ε₁ is negative for one polarisation and positive for another, and that is the widest of several such stretches. But to count as hyperbolic it has to be larger in size than ε₂ in both, and no such range is 0.05 eV wide. Within that stretch it comes nearest at 1.64 eV, where ε is 5.3 + 11i along a, −0.47 + 14i along b and −4.7 + 13i along c.", "The remaining notes are on the crystal's structure and ground state.", "Another structure of this formula, one built by analogy with a form of CeB₂C, in space group R-3m, lies 55 meV per atom below the crystal."]}, "run_times": {"this_property": ["r²SCAN single point with independent-particle optics (16 atoms, 300 k-points, 150-point k-mesh for the optics, 155 bands, k·p interpolation between the k-points): 2.8 min on 4 vCPUs (Intel Xeon)."]}}